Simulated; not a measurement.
{"formula": "FeS2", "space_group": "Pa-3", "property": "the electronic and static permittivities, Born charges and optical vibrations at Γ", "method": {"name": "the dielectric response, starting from the crystal as relaxed in r²SCAN0", "program": "our DFT code", "run_in": "r²SCAN0", "as_run": ["Our DFT code calculated the response to a field and the vibrations at Γ by perturbation theory in r²SCAN0, for the relaxed crystal. The force constants come from a coarser k-mesh than usual, and are corrected by the change that r²SCAN shows between the two."], "by_quantity": ["birefringence: r²SCAN0, of the electrons alone, at long wavelengths; in size", "refractive index: r²SCAN0, of the electrons alone, at long wavelengths"], "in_general": "Perturbation theory gives the electronic permittivity and, except in most magnets, the Born charges. Where it can't take the ground state's functional, another stands in. Harmonic vibrations give the ions' part. Against measurements, r²SCAN's electronic permittivity was typically 5% off (HSE06's 2%), at worst 31% high or 66% low, and the top frequency 3%. Across 120 crystals, r²SCAN's static permittivity was typically 4% off below 20, and 21% above. Our DFT code gives the electrons' response and force constants. A repeat uses VASP. Our own scripts take slopes where runs give only forces or Berry phases, impose symmetry and sum rules, find the modes, and apply Gonze and Lee's formulas."}, "notes": ["Our DFT code calculated the response to a field and the vibrations at Γ by perturbation theory in r²SCAN0, for the relaxed crystal. The force constants come from a coarser k-mesh than usual, and are corrected by the change that r²SCAN shows between the two."], "values": {"electronic_permittivity": 8.11, "static_permittivity": 8.4, "refractive_index": 2.848, "birefringence": 0, "lowest_optical_vibration_at_Γ_in_cm⁻¹": 215, "highest_vibration_at_Γ_without_the_longitudinal_shift_in_cm⁻¹": 534, "highest_vibration_at_Γ_with_the_longitudinal_shift_in_cm⁻¹": 534}, "structure": {"cell": {"a": 5.463}, "sites": [["Fe", "4a", 0, 0, 0], ["S", "8c", 0.3902, 0.3902, 0.3902]], "relaxed_in": "r²SCAN0", "starting_structure": "a measured one from the Crystallography Open Database"}, "notes_on_the_results": {"notes": ["Electronic permittivity ε∞, with the ions held: 8.11. Well below the gap and above the vibrations, the mean gives a refractive index of 2.848.", "Born charges in e, as means over directions: Fe −0.94 (principal values −1.23, −0.80 and −0.80), S +0.47 (principal values +0.23, +0.23 and +0.95).", "Static permittivity, with the ions free and the cell held: 8.44. Of the 0.33 that the ions add to the mean, 0.18 comes from the vibration at 413 cm⁻¹ (kinetic energy 53% Fe and 47% S), 0.08 from that at 351 cm⁻¹ (79% S and 21% Fe) and 0.04 from that at 288 cm⁻¹ (92% Fe). The polar vibrations' mean frequency, weighted by what each adds and taken over inverse squares, is 340 cm⁻¹.", "Optical vibrations at Γ, without the longitudinal shift, in cm⁻¹: 215, 219* (×3), 240 (×2), 288* (×3), 345, 351* (×3), 355 (×3), 363 (×2), 366* (×3), 370 (×3), 372 (×2), 413* (×3), 504, 534 (×3). Those marked * are infrared-active. The lowest one's kinetic energy is 67% Fe and 33% S, and the highest one's 100% S. With the field that a long polar wave brings, the polar vibrations reach 418 cm⁻¹ at most, so the highest frequency is still the 534 of one that isn't polar."]}, "run_times": {"this_calculation": ["Our DFT code, r²SCAN0 DFPT Γ-point phonons with their ground state (12 atoms, 54 k-points): 6.0 min on 16 vCPUs (Intel Xeon).", "Our DFT code, r²SCAN DFPT Γ-point phonons with their ground state, 2 runs (12 atoms): 20 s (54 k-points) and 50 s (5×5×5 k-mesh) on 16 vCPUs (AMD EPYC).", "Our DFT code, r²SCAN0 single point (12 atoms, 32 k-points): 17 s on 16 vCPUs (AMD EPYC).", "Our DFT code, r²SCAN0 DFPT permittivity and Born charges with their ground state (12 atoms, 32 k-points): 40 s on 16 vCPUs (AMD EPYC).", "Together these used 2.2 vCPU-hours."]}}